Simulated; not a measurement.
{"formula": "Rb2AgCuF6", "space_group": "Fm-3m", "property": "altermagnetism and spin splitting", "method": {"name": "r²SCAN+U (U = 3 eV on Cu)", "program": "dft", "known_error": "Its classing of a given order agreed with a second analysis for all 137 antiferromagnets in our tests, so it is as sure as the calculated order and structure."}, "notes": ["The remaining notes are on the crystal's structure and ground state.", "In our tests on five chlorides and bromides, the gap in r²SCAN with a U was up to 1.5 eV too narrow. We have tested no fluoride, whose gap may be several eV too narrow.", "r²SCAN+U can choose the wrong magnetic order, or give one to a crystal that really has none.", "Where Cu is beyond divalent, the gap and the moments can be false: r²SCAN with a U gave both to LaCuO₃, whose films are paramagnetic metals (Wang et al., arXiv:2504.07369, 2025)."], "caution": "The crystal's structure or ground state is in some doubt; see the notes after the results.", "structure": {"cell": {"a": 8.459}, "sites": [["Rb", "8c", 0.25, 0.25, 0.25], ["Ag", "4a", 0, 0, 0], ["Cu", "4b", 0.5, 0.5, 0.5], ["F", "24e", 0.2714, 0, 0]], "relaxed_in": "r²SCAN+U (U = 3 eV on Cu)", "starting_structure": "a calculated one from the Open Quantum Materials Database"}, "values": {"is_altermagnet": false, "largest_spin_moment_within_a_sphere_μB": 1.03}, "ground_state": {"method": "r²SCAN+U", "program": "dft", "energy_above_hull_meV_per_atom": 13, "magnetic_order": "antiferromagnetic"}, "notes_on_the_results": {"notes": ["In the calculated order, spins are opposed in 2/3 of the Cu–Cu pairs at 5.98 Å and in 1/3 at 8.46 Å. The real crystal's pattern can be another.", "It isn't an altermagnet, since a translation takes one spin's atoms to the other's, which makes the two spins' bands the same at every k-point.", "The remaining notes are on the crystal's structure and ground state.", "In its magnetic order, a distortion strains the crystal by up to 0.2%, which is averaged out in the structure that is given."]}}